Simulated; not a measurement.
{"material": "amorphous Sb₄₂Ge₁₈Se₄₀", "family": "selector and phase-change alloys", "design": {"base": "Sb", "second": "Ge", "second_percent": 18, "third": "Se", "third_percent": 40, "fourth": null, "fourth_percent": 0}, "nominal_atomic_percent": {"Ge": 18.0, "Sb": 42.0, "Se": 40.0}, "method": "One cell of this glass, which learned potentials quenched from the melt and DFT then relaxed. One cell's values scatter about the glass's. The melts were cooled under a load, which was chosen to bring six trial glasses near their measured densities. So fast a quench leaves more disorder than a real glass has, and the composition may really crystallise or unmix. VASP then calculated the cells in r²SCAN+rVV10 at one k-point, without spin. A cell counts as relaxed if no force is over 0.15 eV/Å. A learned potential proposes how the ions follow a strain or a field, and directions in which it slides are pinned. That can leave one cell's modulus a fifth too high. The moduli are Voigt's averages, an upper bound. Neighbours are counted within 0.4 Å of the sum of their covalent radii but not across four-membered rings, and their means are over the atoms. The mean bond length averages each kind of bond's median. The formation energy is from the elements' crystals and molecules, whose runs had their own cutoff and k-meshes, with no correction. The electrons' responses are plain r²SCAN's. The spectrum is of independent electrons on a finer mesh, with the empty bands raised by HSE06's shift. Tauc's line is fitted where α is 100,000 to 400,000 per cm. The index is at 1550 nm, from that spectrum alone. The index leaves out the defects' absorption, below the Tauc gap or under 0.25 eV in r²SCAN. A nearly gapless cell's index can be a fifth from the others'.", "check_against_measurements": {"summary": "Against measurements on chalcogenide films and glasses, this method's mean error, and its root-mean-square error in a change, were: density 3% low and 4% (32 cases, and 1 with no value); Young's modulus 14% low and 20% (32 cases); index 7% high and 11% (18 cases); dielectric constant κ 4% high and 24% (8 cases, and 2 with no value); Tauc gap 22% low and 29% (27 cases). Over amorphous materials of all sorts, they were 1% high and 2% for 50 bond lengths, and 1% high and 13% for 53 coordination numbers. Between like materials the Tauc gap did no better than predicting no change. There were too few cases to judge dielectric constant κ. No formation energy or thermal conductivity was compared.", "properties": {"density": {"bar": "met", "least_change_taken_as_resolved": "10%"}, "Young's modulus": {"bar": "missed, with an error in a change of 20%, against a bar of 13% and 44% for predicting no change", "least_change_taken_as_resolved": "22%"}, "refractive index": {"bar": "missed, with an error in a change of 11%, against a bar of 3.5% and 22% for predicting no change", "least_change_taken_as_resolved": "13%"}, "mean bond length": {"bar": "missed, with an error in a change of 2.7% among films, against a bar of 2% and 22% for predicting no change", "least_change_taken_as_resolved": "4%"}, "mean coordination number": {"bar": "missed, with an error in a change of 13% (15% among films), against a bar of 10% and 69% for predicting no change", "least_change_taken_as_resolved": "17%"}}, "failed": {"Tauc gap, between like materials": "an error in a change of 29%, against a bar of 9% and 24% for predicting no change"}}, "atoms_in_the_cell": {"Ge": 18, "Sb": 42, "Se": 40}, "density_g_per_cm3": 5.445, "youngs_modulus_gpa": 27.194, "mean_coordination": 2.9, "mean_bond_length_angstrom": 2.666, "formation_energy_ev_per_atom": -0.071, "bulk_modulus_gpa": 21.57, "shear_modulus_gpa": 10.541, "failures": [], "structure_from_the_learned_potential": {"cubic_cell_side_angstrom": 14.276, "positions_angstrom": {"Ge": [[4.233, 4.608, 4.743], [12.656, 5.835, 1.144], [10.859, 13.882, 2.625], [2.735, 7.813, 6.671], [6.75, 13.455, 3.038], [9.744, 12.281, 9.211], [13.079, 0.577, 10.014], [13.013, 11.244, 3.233], [4.636, 11.12, 0.923], [14.18, 7.313, 14.157], [10.76, 2.746, 1.146], [4.699, 1.154, 5.546], [7.116, 6.707, 5.946], [13.414, 8.703, 6.251], [0.663, 9.481, 8.931], [10.502, 7.071, 1.19], [11.065, 2.057, 9.969], [0.314, 5.584, 4.961]], "Sb": [[13.187, 10.617, 11.1], [12.617, 7.949, 12.147], [9.59, 13.312, 11.799], [1.121, 3.796, 8.724], [4.75, 1.955, 14.023], [4.84, 5.848, 7.039], [6.698, 13.874, 7.947], [5.787, 11.711, 4.848], [10.821, 5.995, 5.51], [0.892, 2.859, 13.883], [9.27, 10.318, 4.592], [11.108, 9.358, 14.129], [5.074, 12.91, 11.345], [7.426, 4.152, 10.026], [11.538, 4.627, 9.559], [8.719, 0.917, 3.666], [5.112, 3.345, 8.54], [8.615, 5.739, 14.048], [6.357, 4.105, 12.744], [8.675, 9.644, 12.598], [9.312, 7.061, 11.532], [5.164, 6.692, 12.522], [7.02, 14.108, 13.11], [2.55, 5.983, 3.235], [1.497, 11.777, 11.849], [13.821, 4.052, 2.767], [3.33, 4.266, 10.602], [2.567, 13.702, 2.659], [6.483, 6.982, 3.279], [1.231, 0.87, 8.916], [6.872, 7.922, 0.23], [1.481, 9.156, 1.156], [10.909, 1.692, 6.19], [2.791, 1.784, 11.901], [4.415, 9.495, 9.483], [12.605, 3.974, 6.935], [12.5, 13.501, 6.326], [10.462, 7.842, 7.759], [2.513, 9.232, 12.693], [6.826, 6.958, 10.102], [12.04, 12.375, 13.163], [1.648, 5.583, 13.152]], "Se": [[4.887, 0.799, 3.099], [2.73, 2.666, 1.404], [13.283, 7.548, 4.199], [8.434, 2.427, 1.379], [6.07, 0.912, 10.13], [0.597, 0.289, 6.459], [9.528, 1.312, 8.33], [11.512, 10.035, 6.747], [3.417, 6.196, 0.653], [11.701, 0.636, 0.646], [4.926, 10.329, 12.811], [11.775, 4.198, 13.801], [2.331, 7.646, 9.217], [3.305, 13.134, 0.267], [10.624, 11.519, 2.234], [6.49, 11.546, 9.629], [6.969, 9.979, 3.267], [13.85, 4.304, 10.749], [4.552, 9.49, 6.936], [1.01, 10.085, 6.483], [8.865, 12.666, 5.642], [13.557, 0.139, 12.288], [6.071, 4.319, 3.274], [13.069, 13.822, 3.624], [8.597, 4.913, 6.439], [4.191, 13.639, 6.985], [9.881, 1.634, 11.964], [13.383, 7.234, 8.09], [6.798, 1.912, 6.177], [10.193, 10.093, 10.248], [11.362, 3.433, 3.353], [6.939, 12.36, 0.84], [9.517, 7.409, 3.291], [8.039, 8.768, 6.826], [2.473, 11.406, 9.432], [3.302, 11.54, 3.882], [12.345, 12.777, 9.085], [2.921, 2.692, 5.434], [4.007, 8.004, 3.771], [0.032, 11.365, 1.119]]}}, "structure_relaxed_by_dft": {"cubic_cell_side_angstrom": 14.296, "positions_angstrom": {"Ge": [[4.203, 4.627, 4.831], [12.742, 5.617, 1.216], [10.894, 13.854, 2.594], [2.678, 7.883, 6.663], [6.66, 13.497, 3.163], [10.134, 12.275, 9.125], [13.218, 0.614, 9.94], [12.94, 11.082, 3.092], [4.353, 11.295, 1.053], [0.009, 7.17, 0.036], [10.636, 2.74, 1.096], [4.756, 1.157, 5.635], [7.005, 6.865, 5.96], [13.389, 8.771, 6.115], [0.44, 9.552, 8.947], [10.498, 6.732, 1.294], [11.149, 1.979, 9.95], [0.182, 5.454, 5.004]], "Sb": [[13.132, 10.53, 11.326], [12.722, 7.833, 12.287], [9.528, 13.194, 11.724], [1.215, 3.896, 8.643], [4.94, 2.474, 14.254], [4.749, 5.941, 7.115], [6.723, 13.734, 8.079], [5.667, 11.631, 4.858], [10.729, 5.975, 5.463], [0.97, 2.773, 13.915], [9.2, 10.314, 4.314], [11.11, 9.033, 0.069], [4.926, 13.212, 11.512], [7.763, 4.286, 9.643], [11.647, 4.571, 9.584], [8.772, 0.715, 3.919], [5.268, 3.379, 8.522], [8.627, 5.704, 13.833], [6.623, 4.117, 12.35], [8.678, 9.551, 12.867], [9.478, 7.197, 11.446], [5.325, 6.681, 12.06], [6.782, 0.202, 13.391], [2.507, 5.907, 3.22], [1.505, 11.642, 12.093], [13.699, 3.766, 2.929], [3.438, 4.367, 10.564], [2.486, 14.024, 2.718], [6.379, 7.002, 3.306], [1.344, 0.964, 8.837], [6.791, 7.865, 0.006], [1.51, 9.05, 1.324], [11.091, 1.623, 6.138], [3.112, 1.929, 12.091], [4.155, 9.548, 9.625], [12.622, 3.982, 6.938], [12.669, 13.421, 6.29], [10.381, 8.003, 7.674], [2.608, 9.098, 12.861], [7.101, 7.087, 9.817], [12.003, 12.614, 13.08], [1.792, 5.499, 13.308]], "Se": [[4.872, 0.891, 3.183], [2.533, 2.526, 1.651], [13.28, 7.461, 4.132], [8.344, 2.494, 1.334], [6.156, 0.968, 10.115], [0.714, 0.288, 6.4], [9.677, 1.204, 8.256], [11.433, 10.094, 6.41], [3.639, 5.884, 0.81], [11.765, 0.685, 0.666], [4.876, 10.45, 12.976], [11.819, 4.13, 13.766], [2.096, 7.758, 9.334], [3.051, 13.314, 0.313], [10.605, 11.519, 1.997], [6.316, 11.666, 9.844], [6.818, 10.037, 3.079], [14.028, 4.242, 10.761], [4.431, 9.59, 7.089], [0.891, 10.238, 6.535], [9.092, 12.738, 5.495], [13.744, 0.071, 12.193], [6.086, 4.319, 3.439], [13.162, 13.65, 3.511], [8.49, 5.05, 6.509], [4.255, 13.605, 7.019], [9.866, 1.51, 11.877], [13.256, 7.4, 8.048], [6.88, 1.87, 6.208], [10.772, 10.012, 10.037], [11.123, 3.556, 3.332], [6.693, 12.567, 0.907], [9.379, 7.388, 3.28], [8.004, 8.993, 6.665], [2.253, 11.479, 9.596], [3.242, 11.699, 3.909], [12.65, 12.766, 9.022], [2.941, 2.675, 5.589], [3.857, 7.999, 3.922], [14.284, 11.129, 1.0]]}}, "run_times": ["melt and quench on a learned NEP in LAMMPS, and an anneal on PET-MAD-S 1.6, 6 runs (100 atoms): 1,031 to 1,185 s each on 4 vCPUs (AMD EPYC).", "r²SCAN+rVV10 relaxation in VASP, 6 runs (100 atoms): 372 to 1,629 s each on 16 vCPUs (AMD EPYC, Intel Xeon).", "r²SCAN response to a field in VASP, 2 runs (100 atoms): 4,561 to 6,266 s each on 16 vCPUs (AMD EPYC).", "r²SCAN+rVV10 force constants in VASP, 2 runs (100 atoms): 335 to 1,402 s each on 16 vCPUs (AMD EPYC, Intel Xeon).", "r²SCAN+rVV10 elastic constants in VASP, 5 runs (100 atoms): 670 to 1,409 s each on 16 vCPUs (AMD EPYC).", "HSE06 levels in VASP, 4 runs (100 atoms): 219 to 283 s each on 16 vCPUs (AMD EPYC).", "r²SCAN optical spectrum in VASP, 4 runs (100 atoms): 564 to 717 s each on 16 vCPUs (AMD EPYC).", "r²SCAN response to a field in VASP, with no result, 2 runs: 157 to 13,797 s each on 16 vCPUs (AMD EPYC).", "r²SCAN+rVV10 elastic constants in VASP, with no result: 305 s on 16 vCPUs (AMD EPYC)."]}